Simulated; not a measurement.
{"fragment": "RuCp2", "formula": "RuC10H10", "covered_by": "CH3CH(CH2)CH3*, 5 in the cell, or 3.1 a nm²", "abbreviations": {"CH3CH(CH2)CH3": "isobutyl, C4H9", "Cp": "cyclopentadienyl, C5H5"}, "face": "RuAl(100)", "about": "Part of a network of reactions for the thermal atomic layer deposition of RuAl on itself. The slab was cut from the crystal at rev-vdW-DF2's lattice (a = 2.993 Å), and is 8.8 Å thick, with its lowest 57% of atoms held and Al outermost. In rev-vdW-DF2 it had the lowest surface energy of 8 endings of 5 low-index faces that aren't polar, each in its smallest cell, at chemical potentials midway between those of the film's equilibria with its two neighbouring solids. In rev-vdW-DF2's tests of this slab with Cl, CO and an adatom, a finer k-mesh than the energies' moved an energy of adsorption by up to 0.02 eV (0.9%), a wider cell (where the site was the same) by 0.02 eV (0.9%), and more held layers by 0.02 eV (1.2%), where the percentages are of those energies' mean size.", "method": "Plane-wave PAW DFT in our DFT code. rev-vdW-DF2 made the structures and vibrations, from starts that learned potentials proposed, and r²SCAN+rVV10, optB88-vdW and RPBE are single points on those structures. optB88-vdW is close kin to rev-vdW-DF2, so their agreement shows little. RPBE has no dispersion, so it binds large fragments too weakly, to the slab and to each other. A star marks what is adsorbed. Energies are electronic, with no zero-point energy unless they say so. PET-MAD ran with D3 dispersion. The slab is Al72Ru54, with its lowest 72 atoms held, in a cell of 1.61 nm² by 30 Å, with a dipole correction. Its k-mesh is 2×2 shifted for structures and 3×3 for energies, which are extrapolated from a Gaussian smearing of 0.2 eV. Each energy had a search for lower electronic states. rev-vdW-DF2's also tested for a magnet, and the other methods have spin only where it found one. In a bond or a structure the slab's atoms are marked (s) and the layer's (l), and z is from the slab's highest atom under the layer alone. Atoms count as bonded within 1.22 times the sum of their covalent radii plus 0.1 Å, and hollows of different stacking aren't told apart. Wavenumbers are with the slab held still, so by the reduced mass the stretch of a bond to one of its atoms is too low, by up to about half where that atom is much the lighter. The layer is held still too, so the stretch of a heavy atom's bond to one of its light atoms can be several times too low. The layer's copies are spectators, and whatever the equation names is added to them. Every structure has that same count, which stay whole on the slab but are arranged anew, and its energy is taken against the layer alone, as its own search arranged it, which needn't be the lowest way. What is added can squeeze the spectators into the rest of a small cell, which can cost more than on a wide face at this coverage. Only a metal atom that is added, bare or in a complex, may bond to spectators, and not if one of its ligands is their like. Any other bond to one counts as another species, and so as another step. Whether such a layer would form, or last at a process's temperature, isn't tested here.", "the_layer_alone_in_rev-vdW-DF2": {"copies_by_their_bonds": {"C to 1 Al": 5}}, "known_errors": ["Against 9 binding energies of H, O and small molecules on Ru, Rh and Ir, derived from measurements, the mean absolute error was 0.33 eV (29% of the mean size) in rev-vdW-DF2, 0.49 (43%) in r²SCAN+rVV10, 0.33 (29%) in optB88-vdW and 0.29 (25%) in RPBE. In rev-vdW-DF2, all of them were too strong. RPBE's error is mostly that of NH₃ and two alkanes, which it binds too weakly or not at all. In rev-vdW-DF2, 7 differences between them of over 0.2 eV (0.61 on average) were 25% off, and 100% had the right sign. So rev-vdW-DF2 missed our pass mark (0.2 eV and 25%, with differences under 50% off and 85% right in sign). Trends between faces are barely tested. No measured case had a halogen, a precursor or a large ligand, or was on Mo or a compound.", "In all 26 whole reactions that were checked against tabulated enthalpies (of metal halides, carbonyls and RuO₄), all four methods put the way from the gaseous precursor to the film too far uphill, by a mean 1.6 to 1.9 eV a molecule (47% to 57% of the mean size). Their spread doesn't show this error, and how it's shared among the steps is unknown.", "That check is of clean faces. Among spectators only two values were checked, water's binding among O on Ru and CO's barrier to burning among O on Rh (with 0.44 of a layer, against the measured 0.5), and the mean absolute error was 0.18 eV (20% of the mean size) in rev-vdW-DF2, 0.33 (37%) in r²SCAN+rVV10, 0.18 (21%) in optB88-vdW and 0.27 (30%) in RPBE. These are too few for a pass.", "A lower arrangement may exist. A fragment that is no step's reactant has seldom had such a start.", "Of 161 random states and tops on covered faces, a search twice as long from another seed found one lower by over 0.1 eV for 29 (18%), by 1.12 eV at most, and only a higher one for 25. It found one for 1 of the 2 that had none.", "In 14 random cases with no spin in the narrower cells, VASP's r²SCAN+rVV10 gave the saddles' heights over their two ends within 0.008 eV of this program's on average (1.0% of their mean size), and 0.04 eV at worst."], "search": "The learned potential PET-MAD relaxed 56 starts, and then 32 changes to the lowest. The starts brought the free molecule down onto the layer or into a hole in it, or took its poses from the clean face, so a lower form may lie behind a barrier. Another learned potential relaxed the lowest again. DFT relaxed 5 of the proposed structures.", "reaction": "RuCp2(g) → RuCp2*", "its_energy_eV": {"covered": {"rev-vdW-DF2": -0.63, "r²SCAN+rVV10": -0.72, "optB88-vdW": -0.88, "RPBE": 1.06, "range": "1.94 eV, 236% of their mean size (0.25 eV without RPBE)", "signs": "differ, but only by RPBE's"}, "clean": {"rev-vdW-DF2": -0.54, "r²SCAN+rVV10": -0.59, "optB88-vdW": -0.62, "RPBE": 0.17}}, "rise_from_the_clean_face_eV": {"rev-vdW-DF2": -0.09, "r²SCAN+rVV10": -0.13, "optB88-vdW": -0.25, "RPBE": 0.89, "range": "1.14 eV, 335% of their mean size (0.16 eV without RPBE)", "signs": "differ, but only by RPBE's"}, "in_rev-vdW-DF2": {"bonded": "no bond to the slab", "bonded_on_the_clean_face": "no bond to the slab", "bonds_to_the_slab_Å": "none, and the nearest contact is 2.82 Å", "own_bonds_Å": {"Ru1–C2": 2.18, "Ru1–C4": 2.19, "C2–C4": 1.44, "Ru1–C6": 2.17, "C4–C6": 1.44, "Ru1–C8": 2.19, "C6–C8": 1.44, "Ru1–C10": 2.18, "C2–C10": 1.44, "C8–C10": 1.44, "Ru1–C12": 2.19, "Ru1–C14": 2.19, "C12–C14": 1.43, "Ru1–C16": 2.18, "C14–C16": 1.43, "Ru1–C18": 2.19, "C16–C18": 1.43, "Ru1–C20": 2.19, "C12–C20": 1.43, "C18–C20": 1.43}, "bader_charge_e": -0.05, "bader_charges_e": {"Ru1": 0.62, "C2": -0.13, "C4": -0.15, "C6": -0.14, "C8": -0.21, "C10": -0.16, "C12": -0.1, "C14": -0.1, "C16": -0.1, "C18": -0.1, "C20": -0.1}, "work_function_eV": {"the_layer_alone": 3.88, "with_it": 3.64}, "wavenumbers_cm-1": "24 27 43 54 67 91 112 167 170 333 384 388 390 448 449 559 566 582 583 792 794 796 798 805 813 821 821 830 831 854 864 879 880 975 980 990 992 1032 1036 1041 1045 1082 1098 1228 1239 1318 1323 1347 1347 1377 1381 1397 1397 3115 3126 3129 3130 3140 3141 3142 3145 3151 3159", "to_the_nearest_spectators_Å": ["H11–H(l) 1.87", "H5–H(l) 2.04", "H3–H(l) 2.13"], "structure_Å": "Ru1 0.00 0.00 4.37; C2 0.45 -1.23 2.62; H3 0.90 -2.22 2.66; C4 -0.95 -0.93 2.64; H5 -1.75 -1.66 2.71; C6 -1.10 0.50 2.57; H7 -2.04 1.05 2.57; C8 0.21 1.08 2.48; H9 0.43 2.15 2.48; C10 1.17 0.01 2.54; H11 2.25 0.14 2.53; C12 1.25 0.23 6.15; H13 2.34 0.31 6.13; C14 0.50 -0.99 6.25; H15 0.92 -2.00 6.32; C16 -0.89 -0.66 6.25; H17 -1.72 -1.37 6.32; C18 -1.01 0.76 6.16; H19 -1.93 1.33 6.13; C20 0.32 1.31 6.09; H21 0.57 2.37 6.01; H(l) 4.08 0.53 2.51; H(l) -3.31 -2.96 2.51; H(l) 2.32 -2.69 4.17"}, "run_times": ["a search for a fragment's layers with the learned potential PET-MAD (269 atoms): 10,760 s on 16 vCPUs (AMD EPYC).", "anneals by molecular dynamics, and relaxations with a learned potential, and not DFT (191 atoms): 39 s on one shared H100.", "relaxations with a learned potential, and not DFT, 2 runs (191 to 212 atoms): 1 to 3 s each on one shared H100.", "rev-vdW-DF2 relaxation of a slab in our DFT code, 9 runs (191 to 212 atoms): 204 to 1,307 s each on 16 vCPUs (AMD EPYC, Intel Xeon).", "rev-vdW-DF2 single point on a slab in our DFT code, with a search for lower electronic states, 3 runs (191 atoms): 59 to 381 s each on 16 vCPUs (AMD EPYC).", "a search for a fragment's poses with the learned potential PET-MAD (147 atoms): 1,067 s on 16 vCPUs (AMD EPYC).", "a search for a fragment's poses among spectators with the learned potential PET-MAD (212 atoms): 1,138 s on 16 vCPUs (AMD EPYC).", "r²SCAN+rVV10 single point on a slab in our DFT code, with a search for lower electronic states (191 atoms): 391 s on 16 vCPUs (AMD EPYC).", "optB88-vdW single point on a slab in our DFT code, with a search for lower electronic states (191 atoms): 111 s on 16 vCPUs (AMD EPYC).", "RPBE single point on a slab in our DFT code, with a search for lower electronic states (191 atoms): 91 s on 16 vCPUs (AMD EPYC).", "rev-vdW-DF2 single point on a slab in our DFT code, with a search for lower electronic states (212 atoms): 189 s on 32 vCPUs (AMD EPYC).", "rev-vdW-DF2 force constants of an adsorbate by finite differences in our DFT code, 4 runs (212 atoms): 1,448 to 3,070 s each on 16 vCPUs (Intel Xeon).", "r²SCAN+rVV10 single point on a slab in our DFT code, with a search for lower electronic states (212 atoms): 174 s on 32 vCPUs (AMD EPYC).", "optB88-vdW single point on a slab in our DFT code, with a search for lower electronic states (212 atoms): 56 s on 32 vCPUs (AMD EPYC).", "RPBE single point on a slab in our DFT code, with a search for lower electronic states (212 atoms): 42 s on 32 vCPUs (AMD EPYC)."]}